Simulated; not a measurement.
{"formula": "Sr2Rh3Sb4", "space_group": "Fmmm", "property": "magnetic ground state among collinear orders", "method": {"name": "r²SCAN", "program": "dft", "known_error": "On metals with no moment on V to Ni or in an f shell in our tests, it told rightly whether a magnet has a net moment or is an antiferromagnet in 4 of 7, gave moments to 7 of 18 that have no magnetic order, and made weak magnets' moments several times too large. Its competing phases and elements may have used any of our builds. Put on one zero, their energies agreed within 0.13 meV per atom in nine of ten, but about one magnetic run in fifty ended in another state."}, "notes": ["The moments are spins alone, and a site's is that within a sphere whose radius is about 0.4 of its atom's shortest bond.", "A label such as Rh1 counts that element's sites, in the structure's order.", "The values with spin–orbit coupling rest on a further run, with no atom moved and the spins started along c. All the others leave it out.", "The polarisation is averaged over about 0.1 eV.", "The magnetic orders were compared without spin–orbit coupling, which is strong on Rh, and can change which is lowest."], "caution": "Some of these results are doubtful; see the notes after them.", "structure": {"cell": {"a": 6, "b": 10.667, "c": 13.556}, "sites": [["Sr", "8i", 0, 0, 0.3681], ["Rh", "4a", 0, 0, 0], ["Rh", "8e", 0.25, 0.25, 0], ["Sb", "16m", 0, 0.1625, 0.1451]], "relaxed_in": "r²SCAN", "starting_structure": "a calculated one from the Alexandria database"}, "values": {"magnetic_order": "ferromagnetic", "kind_of_order_is_decided_in_this_method": false, "net_moment_μB_per_formula_unit": 0.71, "magnetisation_T": 0.038, "site_moments_μB": {"Rh1": 0.31, "Rh2": 0.18}, "spin_polarisation_at_fermi_level_percent": 37, "with_spin_orbit": {"sizes_of_spin_moments_μB": {"Rh": {"from": 0.18, "to": 0.31}}, "net_spin_moment_μB_per_formula_unit": 0.74}, "without_it_on_the_same_k_points": {"sizes_of_spin_moments_μB": {"Rh": {"from": 0.18, "to": 0.31}}, "net_spin_moment_μB_per_formula_unit": 0.74}, "list_of_orders": [{"order": "parallel spins", "energy_meV_per_magnetic_atom": 0}, {"order": "spins opposed in all of the Rh2–Rh2 pairs at 6.78 Å", "energy_meV_per_magnetic_atom": 1.3}, {"order": "no moments", "energy_meV_per_magnetic_atom": 6.4}]}, "ground_state": {"method": "r²SCAN", "program": "dft", "energy_above_hull_meV_per_atom": 122}, "notes_on_the_results": {"notes": ["By their coarse meshes of k-points, the list's energies can be several meV off.", "The magnetic order is undecided, since the lowest states are too close to rank with confidence. One of them has opposed spins and no net moment, and the values are for another. DFT often gives a metal weak moments that the real one lacks, so this one's may not be real.", "This is the lowest state found from ten collinear starts. The list's distances and energies, per Rh, are from rougher runs with fewer k-points, on the structure relaxed from parallel spins. With the two compared states relaxed and with the full k-points, the best other state lies 1.6 meV per Rh higher."]}}